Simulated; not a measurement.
{"series": "A free film of polar orthorhombic (Pca2₁) ZrO2 with (111) faces, 5 layers of cations thick, with its lattice free", "what_changes": "what cancels the polarisation's bound charge", "about": "These values are gathered from the members' own records, and the series may have further members that aren't given here. A pair of members is compared in the methods that have both. The methods disagree on it if two put it in opposite orders, each by more than any stated margin, and it's otherwise too close to tell if one is within that margin. Signs are counted likewise. A percentage is null where the mean size is within the margin. Agreement between methods doesn't show that they're right.", "quantities": [{"quantity": "the film's gap, in eV", "methods_and_checks": [{"for": ["nothing"], "about": "Single points, in VASP unless another code is named, on r²SCAN+rVV10 structures that the learned potential PET-MAD searched, at 0 K with static nuclei. One-shot HSE06 is HSE06's energy and levels on r²SCAN+rVV10's orbitals, without self-consistency. The crystals' ionisation energies in HSE06, one-shot or self-consistent, against 9 from photoemission on oxides and GaN: 7% off on average (our mark is 10%), and 3 are too large in size; the changes between them are 71% off (mark 50%), and 24 of 27 go the right way. This missed our marks. A search with twice the effort, from another seed, found a lower form, by over 0.02 J/m², in 0 of 40 bare films that keep their phase. The largest gain was 0.00 J/m², or 0% of their mean surface energy. The records give the forms so found, but a film with no such start may have missed as much. One-shot gaps are wider than self-consistent ones by 10% in TiO2, 32% in CeO2, and within 5% of them in our other compounds that had both."}, {"for": ["1 × (OH⁻ added on the polarisation's positive face and H⁺ added on its negative one)"], "about": "Single points, in VASP unless another code is named, on r²SCAN+rVV10 structures that the learned potential PET-MAD searched, at 0 K with static nuclei. One-shot HSE06 is HSE06's energy and levels on r²SCAN+rVV10's orbitals, without self-consistency. The crystals' ionisation energies in HSE06, one-shot or self-consistent, against 9 from photoemission on oxides and GaN: 7% off on average (our mark is 10%), and 3 are too large in size; the changes between them are 71% off (mark 50%), and 24 of 27 go the right way. This missed our marks. A search with twice the effort, from another seed, found a lower form, by over 0.02 J/m², in 3 of 34 films with an ending or moved ions that keep their phase. The largest gain was 0.09 J/m², or 8% of their mean surface energy. The records give the forms so found, but a film with no such start may have missed as much. With hydrogen on the faces, the levels depend on which of several nearly tied arrangements is lowest. In 33 of our first 94 watered films with several forms, those within 0.1 eV of each other differed by over 0.5 eV in the vacuum's step, and by up to 1.9 eV, or 30% of an ionisation energy. One-shot gaps are wider than self-consistent ones by 10% in TiO2, 32% in CeO2, and within 5% of them in our other compounds that had both."}], "members": [{"member": "nothing", "note": "Its faces have over 11 μC/cm² of uncancelled charge.", "r²SCAN+rVV10": 2.87, "one-shot HSE06": 4.07}, {"member": "1 × (OH⁻ added on the polarisation's positive face and H⁺ added on its negative one)", "r²SCAN+rVV10": 4.25, "one-shot HSE06": 5.45}], "agreement": {"margin": 0.05, "one-shot HSE06 against r²SCAN+rVV10": {"on_each_member's_sign": {"agree": 2, "disagree": 0}, "on_each_pair's_order": {"agree": 1, "disagree": 0}, "mean_difference": 1.2, "mean_absolute_difference_as_percent_of_the_mean_size": 33.7, "mean_absolute_difference_in_changes_between_members_as_percent_of_their_mean_size": 0.0}}}, {"quantity": "the mean strain of the free lattice, in per cent", "methods_and_checks": [{"for": ["nothing"], "about": "Single points, in VASP unless another code is named, on r²SCAN+rVV10 structures that the learned potential PET-MAD searched, at 0 K with static nuclei. One-shot HSE06 is HSE06's energy and levels on r²SCAN+rVV10's orbitals, without self-consistency. It hasn't been checked against measurements. A search with twice the effort, from another seed, found a lower form, by over 0.02 J/m², in 0 of 40 bare films that keep their phase. The largest gain was 0.00 J/m², or 0% of their mean surface energy. The records give the forms so found, but a film with no such start may have missed as much."}, {"for": ["1 × (OH⁻ added on the polarisation's positive face and H⁺ added on its negative one)"], "about": "Single points, in VASP unless another code is named, on r²SCAN+rVV10 structures that the learned potential PET-MAD searched, at 0 K with static nuclei. One-shot HSE06 is HSE06's energy and levels on r²SCAN+rVV10's orbitals, without self-consistency. It hasn't been checked against measurements. A search with twice the effort, from another seed, found a lower form, by over 0.02 J/m², in 3 of 34 films with an ending or moved ions that keep their phase. The largest gain was 0.09 J/m², or 8% of their mean surface energy. The records give the forms so found, but a film with no such start may have missed as much."}], "members": [{"member": "nothing", "note": "Its faces have over 11 μC/cm² of uncancelled charge.", "r²SCAN+rVV10": -1.12}, {"member": "1 × (OH⁻ added on the polarisation's positive face and H⁺ added on its negative one)", "r²SCAN+rVV10": -1.45}]}, {"quantity": "the vacuum's level beside the polarisation's negative face, over that beside its positive one, in eV", "methods_and_checks": [{"for": ["nothing"], "about": "Single points, in VASP unless another code is named, on r²SCAN+rVV10 structures that the learned potential PET-MAD searched, at 0 K with static nuclei. One-shot HSE06 is HSE06's energy and levels on r²SCAN+rVV10's orbitals, without self-consistency. It hasn't been checked against measurements. A search with twice the effort, from another seed, found a lower form, by over 0.02 J/m², in 0 of 40 bare films that keep their phase. The largest gain was 0.00 J/m², or 0% of their mean surface energy. The records give the forms so found, but a film with no such start may have missed as much."}, {"for": ["1 × (OH⁻ added on the polarisation's positive face and H⁺ added on its negative one)"], "about": "Single points, in VASP unless another code is named, on r²SCAN+rVV10 structures that the learned potential PET-MAD searched, at 0 K with static nuclei. One-shot HSE06 is HSE06's energy and levels on r²SCAN+rVV10's orbitals, without self-consistency. It hasn't been checked against measurements. A search with twice the effort, from another seed, found a lower form, by over 0.02 J/m², in 3 of 34 films with an ending or moved ions that keep their phase. The largest gain was 0.09 J/m², or 8% of their mean surface energy. The records give the forms so found, but a film with no such start may have missed as much. With hydrogen on the faces, the levels depend on which of several nearly tied arrangements is lowest. In 33 of our first 94 watered films with several forms, those within 0.1 eV of each other differed by over 0.5 eV in the vacuum's step, and by up to 1.9 eV, or 30% of an ionisation energy."}], "members": [{"member": "nothing", "note": "Its faces have over 11 μC/cm² of uncancelled charge.", "r²SCAN+rVV10": 1.57, "r²SCAN": 1.56, "PBEsol": 1.41, "LDA": 1.44}, {"member": "1 × (OH⁻ added on the polarisation's positive face and H⁺ added on its negative one)", "r²SCAN+rVV10": 0.04, "r²SCAN": 0.04, "PBEsol": 0.02, "LDA": 0.03}], "agreement": {"margin": 0.05, "all methods": {"on_each_member's_sign": {"agree": 1, "disagree": 0, "too_close_to_tell": 1}, "on_each_pair's_order": {"agree": 1, "disagree": 0}}, "r²SCAN against r²SCAN+rVV10": {"on_each_member's_sign": {"agree": 1, "disagree": 0, "too_close_to_tell": 1}, "on_each_pair's_order": {"agree": 1, "disagree": 0}, "mean_difference": -0.005, "mean_absolute_difference_as_percent_of_the_mean_size": 0.6, "mean_absolute_difference_in_changes_between_members_as_percent_of_their_mean_size": 0.7}, "PBEsol against r²SCAN+rVV10": {"on_each_member's_sign": {"agree": 1, "disagree": 0, "too_close_to_tell": 1}, "on_each_pair's_order": {"agree": 1, "disagree": 0}, "mean_difference": -0.09, "mean_absolute_difference_as_percent_of_the_mean_size": 11.2, "mean_absolute_difference_in_changes_between_members_as_percent_of_their_mean_size": 9.2}, "LDA against r²SCAN+rVV10": {"on_each_member's_sign": {"agree": 1, "disagree": 0, "too_close_to_tell": 1}, "on_each_pair's_order": {"agree": 1, "disagree": 0}, "mean_difference": -0.07, "mean_absolute_difference_as_percent_of_the_mean_size": 8.7, "mean_absolute_difference_in_changes_between_members_as_percent_of_their_mean_size": 7.8}}}, {"quantity": "the polar shift in the film's middle, as a percentage of the crystal's", "methods_and_checks": [{"for": ["nothing"], "about": "Single points, in VASP unless another code is named, on r²SCAN+rVV10 structures that the learned potential PET-MAD searched, at 0 K with static nuclei. One-shot HSE06 is HSE06's energy and levels on r²SCAN+rVV10's orbitals, without self-consistency. It hasn't been checked against measurements. A search with twice the effort, from another seed, found a lower form, by over 0.02 J/m², in 0 of 40 bare films that keep their phase. The largest gain was 0.00 J/m², or 0% of their mean surface energy. The records give the forms so found, but a film with no such start may have missed as much."}, {"for": ["1 × (OH⁻ added on the polarisation's positive face and H⁺ added on its negative one)"], "about": "Single points, in VASP unless another code is named, on r²SCAN+rVV10 structures that the learned potential PET-MAD searched, at 0 K with static nuclei. One-shot HSE06 is HSE06's energy and levels on r²SCAN+rVV10's orbitals, without self-consistency. It hasn't been checked against measurements. A search with twice the effort, from another seed, found a lower form, by over 0.02 J/m², in 3 of 34 films with an ending or moved ions that keep their phase. The largest gain was 0.09 J/m², or 8% of their mean surface energy. The records give the forms so found, but a film with no such start may have missed as much. With hydrogen on the faces, the levels depend on which of several nearly tied arrangements is lowest. In 33 of our first 94 watered films with several forms, those within 0.1 eV of each other differed by over 0.5 eV in the vacuum's step, and by up to 1.9 eV, or 30% of an ionisation energy."}], "members": [{"member": "nothing", "note": "Its faces have over 11 μC/cm² of uncancelled charge.", "r²SCAN+rVV10": 75.0}, {"member": "1 × (OH⁻ added on the polarisation's positive face and H⁺ added on its negative one)", "r²SCAN+rVV10": 110.0}]}]}